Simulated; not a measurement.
{"formula": "Na2Sr6Rh", "space_group": "Fm-3m", "property": "magnetic ground state among collinear orders", "method": {"name": "r²SCAN", "program": "dft", "known_error": "On metals with no moment on V to Ni or in an f shell in our tests, it told rightly whether a magnet has a net moment or is an antiferromagnet in 4 of 7, gave moments to 7 of 18 that have no magnetic order, and made weak magnets' moments several times too large. Its competing phases and elements may have used any of our builds. Put on one zero, their energies agreed within 0.13 meV per atom in nine of ten, but about one magnetic run in fifty ended in another state."}, "notes": ["The polarisation is averaged over about 0.1 eV.", "r²SCAN can give a metal moments that are too large, or that the real one lacks, and can choose the wrong order."], "caution": "Some of these results are doubtful; see the notes after them.", "values": {"magnetic_order": "ferromagnetic", "kind_of_order_is_decided_in_this_method": false, "net_moment_μB_per_formula_unit": 0.38, "magnetisation_T": 0.01, "spin_polarisation_at_fermi_level_percent": 11, "list_of_orders": [{"order": "parallel spins", "energy_meV_per_magnetic_atom": 0}, {"order": "no moments", "energy_meV_per_magnetic_atom": 35}]}, "structure": {"cell": {"a": 11.943}, "sites": [["Na", "8c", 0.25, 0.25, 0.25], ["Sr", "24e", 0.2434, 0, 0], ["Rh", "4a", 0, 0, 0]], "relaxed_in": "r²SCAN", "starting_structure": "a calculated one from the Alexandria database"}, "ground_state": {"method": "r²SCAN", "program": "dft", "energy_above_hull_meV_per_atom": 10}, "notes_on_the_results": {"notes": ["By their coarse meshes of k-points, the list's energies can be several meV off.", "The magnetic order is undecided, since no order with opposed spins was tried. The values are for parallel spins. The moment lies between the atoms.", "This is the lowest state found from two collinear starts. The list's distances and energies, per Rh, are from rougher runs with fewer k-points, on the structure relaxed from parallel spins. With the full k-points, and relaxed only where that promised a gain, the best other state lies 13.3 meV per Rh higher. Most of the moment lies outside the spheres of the atoms that count as magnetic, so these energies aren't couplings between those atoms' spins."]}}